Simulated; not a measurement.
{"formula": "TlCo2PaO6", "space_group": "Cmcm", "property": "Bader charges", "method": {"name": "r²SCAN+U (U = 2.3 eV on Co), with Bader's analysis of the density", "program": "our DFT code", "known_error": "In our tests on over 100 crystals, our DFT code's and VASP's mean charges of an element differed by 0.01 e in the median, and by about 0.3 e at most, in perchlorates, where our DFT code's match a calculation with all the electrons."}, "notes": ["A Bader charge is not an oxidation state: in a salt it's usually smaller, and in an alloy it also counts how the atoms share the space.", "Our own script averages the atoms' charges, and gives any maximum of the density on a bond between two like atoms of a non-metal or metalloid to those atoms.", "The values leave out spin–orbit coupling.", "The remaining notes are on the crystal's structure and ground state.", "Few compounds of Pa have been made, so a missing competing phase is likelier than usual.", "In our tests on oxides, the gap in r²SCAN with a U missed measured ones by 0.5 eV on average, and was about as often too wide as too narrow.", "With spin–orbit coupling a gap in r²SCAN+U is usually too narrow, so it needn't be nearer the real one than the gap without.", "r²SCAN+U can choose the wrong magnetic order, or give one to a crystal that really has none."], "caution": "The crystal's structure or ground state is in some doubt; see the notes after the results.", "structure": {"cell": {"a": 8.289, "b": 12.104, "c": 6.965}, "sites": [["Tl", "4c", 0, 0.1345, 0.25], ["Co", "8g", 0.169, 0.3883, 0.25], ["Pa", "4c", 0, 0.6585, 0.25], ["O", "8f", 0, 0.3486, 0.0663], ["O", "8g", 0.1815, 0.784, 0.25], ["O", "8g", 0.1914, 0.5349, 0.25]], "relaxed_in": "r²SCAN+U (U = 2.3 eV on Co)", "starting_structure": "a calculated one from the Alexandria database"}, "values": {"mean_charges_e": {"Tl": 0.81, "Co": 1.63, "Pa": 3.03, "O": -1.18}, "mean_basin_volumes_Å3": {"Tl": 35.6, "Co": 10.9, "Pa": 15.9, "O": 16.8}}, "ground_state": {"method": "r²SCAN+U", "program": "our DFT code", "energy_above_hull_meV_per_atom": 190, "magnetic_order": "antiferromagnetic"}, "notes_on_the_results": {"notes": ["The remaining notes are on the crystal's structure and ground state.", "The crystal's relaxation began in space group C2/c with 20 atoms in the primitive cell, and ended within 0.03 Å of the higher symmetry of space group Cmcm.", "The ground state's band edges weren't searched for again with spin–orbit coupling, so its gap with that may be too wide."]}, "run_times": {"this_property": ["Our DFT code, r²SCAN+U single point with Bader charges (40 atoms, 96 k-points, spin-polarised): 2.7 min on 16 vCPUs (AMD EPYC)."]}}